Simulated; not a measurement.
{"formula": "NaCrGeS3", "space_group": "P2_1/m", "property": "orbital make-up of the electronic states", "method": {"name": "r²SCAN+rVV10, with Löwdin's projections of the states", "program": "our DFT code", "known_error": "In our tests on 61 crystals, our DFT code and VASP agreed within 0.05 eV on a centre and 1 point on a share nine times in ten, but another choice of orbitals often changes a share by 10 to 60% of itself, and typically moves a centre by 0.1 eV, or by 0.3 for an early metal's d and 0.7 for a metal's p."}, "notes": ["Our DFT code projects the states on free atoms' orbitals, made orthogonal by Löwdin's method, and our own script averages over energy, so counts and shares are approximate.", "A shell's centre is the mean energy of the middle 80% of its filled states, over all its element's atoms, and its marks are the means around their 10% and 90% points. Its count includes its share of the bonds, so a formally empty shell has one too.", "Energies are from the valence-band top, and states are counted down to −17 eV. A shell may have gaps between its marks, so its centre is a mean and needn't be a level. Weight in a distant band can pull a mark far out, and the centre too.", "The shares of the highest filled and the lowest empty state are means over any states that are degenerate with them. Those within 0.3 eV can differ, since a flatter band nearby can outweigh that state.", "The rest of the states lies in shells that aren't named, such as most elements' outer s, or in no orbital, as between the atoms. Most metals' empty p shells aren't projected on, so their neighbours' counts and shares take in part of that weight.", "The remaining notes are on the crystal's structure and ground state.", "Without a U, the gap in r²SCAN+rVV10 of a compound with moments on an open d shell can be several times too narrow.", "r²SCAN+rVV10 can choose the wrong magnetic order, or give one to a crystal that really has none."], "values": {"filled_shells": {"Cr 3d": {"electrons_per_atom": 4.7, "centre_eV": -2.58, "lower_mark_eV": -5.6, "upper_mark_eV": -1.1}, "Ge 4s": {"electrons_per_atom": 1.7, "centre_eV": -7.24, "lower_mark_eV": -13.1, "upper_mark_eV": -1.2}, "Ge 4p": {"electrons_per_atom": 2.1, "centre_eV": null, "lower_mark_eV": null, "upper_mark_eV": -1.2}, "S 3p": {"electrons_per_atom": 4.7, "centre_eV": -3.3, "lower_mark_eV": -5.6, "upper_mark_eV": -1.4}}, "shares_within_0.3_eV_of_the_valence_band_top_percent": {"S 3p": 47, "Ge 4s": 23, "Ge 4p": 17, "Cr 3d": 8, "the rest": 5}, "shares_within_0.3_eV_of_the_conduction_band_bottom_percent": {"Cr 3d": 52, "S 3p": 28, "Ge 4p": 6, "Ge 4s": 2, "the rest": 11}, "shares_of_the_highest_filled_state_percent": {"S 3p": 53, "Ge 4s": 24, "Ge 4p": 16, "Cr 3d": 4, "the rest": 4}, "shares_of_the_lowest_empty_state_percent": {"Cr 3d": 55, "S 3p": 29, "Ge 4p": 4, "Ge 4s": 3, "the rest": 10}}, "structure": {"cell": {"a": 6.608, "b": 3.572, "c": 10.35, "beta": 103.25}, "sites": [["Na", "2e", 0.0533, 0.25, 0.1657], ["Cr", "2e", 0.5505, 0.25, 0.1447], ["Ge", "2e", 0.3651, 0.25, 0.5599], ["S", "2e", 0.2753, 0.25, 0.9462], ["S", "2e", 0.6197, 0.25, 0.7611], ["S", "2e", 0.8108, 0.25, 0.3557]], "relaxed_in": "r²SCAN+rVV10", "starting_structure": "a calculated one from the Open Quantum Materials Database"}, "ground_state": {"method": "r²SCAN+rVV10", "program": "our DFT code", "energy_above_hull_meV_per_atom": 12, "magnetic_order": "antiferromagnetic"}, "notes_on_the_results": {"notes": ["Part of Ge 4p lies far down, among the s bands, which pull its lower mark down to −13.3 eV, and can pull its centre too, which comes out at −4.79 eV, so neither is given as a value."]}, "run_times": {"this_property": ["Our DFT code, r²SCAN+rVV10 single point with density of states (24 atoms, 63 k-points, 480-point k-mesh for the density of states, spin-polarised): 2.5 min on 16 vCPUs (Intel Xeon)."]}}